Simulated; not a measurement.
{"formula": "LaMnNi4", "space_group": "P-6m2", "property": "relaxed structure and formation energy", "method": {"name": "r²SCAN", "program": "dft", "known_error": "On magnetic metals in our tests, it missed measured formation enthalpies by 0.08 eV per atom and volumes by 2% on average. Its competing phases and elements may have used any of our builds. Put on one zero, their energies agreed within 0.13 meV per atom in nine of ten, but about one magnetic run in fifty ended in another state."}, "notes": ["A learned potential took the relaxation's first steps, and DFT finished it. No distortion of lower symmetry was looked for, except any that an order of spins or orbitals brings, so the crystal may be unstable against one.", "The hull is built from a list of measured and predicted phases of these elements, in the same method. Most of those were relaxed by a learned potential and then loosely by DFT, which in a few left the potential's cell as it was.", "In our tests the cohesive energies of 22 transition metals missed by 0.4 eV per atom on average, and a compound carries its elements' errors in proportion.", "The states at the Fermi level are averaged over about 0.1 eV.", "A label such as Ni1 counts that element's sites, in the structure's order.", "The relaxed crystal is itself among the listed phases, one from the Materials Project.", "r²SCAN can give a metal moments that are too large, or that the real one lacks, and can choose the wrong order."], "values": {"formation_energy_eV_per_atom": -0.226, "energy_above_hull_meV_per_atom": 47, "cohesive_energy_eV_per_atom": 4.52, "band_gap_eV": 0.0, "states_at_fermi_level_per_eV_per_atom": 0.75, "unenhanced_sommerfeld_coefficient_mJ_per_K2_per_mol_of_atoms": 1.76, "density_g_per_cm3": 8.06, "volume_Å3_per_atom": 14.72, "magnetic_order": "ferromagnetic", "kind_of_order_is_decided_in_this_method": true, "net_moment_μB_per_formula_unit": 4.98, "dimensions_of_bonding": 3, "is_polar": false, "nearest_neighbours_Å": {"Ni–Ni": 2.44, "Mn–Ni": 2.48, "La–Mn": 2.93}, "neighbours": {"La": "3 Mn at 2.93 Å, 15 Ni (3 at 2.93 and 12 at 3.22 Å) and 2 La at 3.95 Å", "Mn": "9 Ni (6 at 2.48 and 3 at 2.93 Å) and 3 La at 2.93 Å", "Ni1": "6 Ni at 2.44 Å, 3 La at 2.93 Å and 3 Mn at 2.93 Å", "Ni2": "6 Ni (2 at 2.44, 2 at 2.47 and 2 at 2.61 Å), 2 Mn at 2.48 Å and 4 La at 3.22 Å [icosahedron]"}, "shortest_distances_of_other_pairs_Å": {"Mn–Mn": 3.95}, "lowest_mixture_of_other_formulas": [{"formula": "La2Ni7", "space_group": "P6_3/mmc", "share_of_atoms": 0.441, "formation_energy_eV_per_atom": -0.257, "structure_is_from": "the Materials Project"}, {"formula": "MnNi", "space_group": "Pm-3m", "share_of_atoms": 0.333, "formation_energy_eV_per_atom": -0.292, "structure_is_from": "the Materials Project"}, {"formula": "La7Ni16", "space_group": "I-42m", "share_of_atoms": 0.226, "formation_energy_eV_per_atom": -0.278, "structure_is_from": "the Materials Project"}], "energy_above_that_mixture_meV_per_atom": 47}, "measured": ["Measured on LaNi4Mn (P6/mmm): formation enthalpy -32 kcal/mol, or -0.231 eV/atom (298 K, aluminum solution calorimetry).", "Measured on LaNi4Mn (P6/mmm): formation enthalpy -133.9 kJ/mol, or -0.2313 eV/atom (298 K).", "Measured on LaNi4Mn (P6/mmm): formation enthalpy -32 kcal/mol (298 K, aluminum solution calorimetry)."], "structure": {"cell": {"a": 5.08, "c": 3.952}, "sites": [["La", "1a", 0, 0, 0], ["Mn", "1c", "1/3", "2/3", 0], ["Ni", "1e", "2/3", "1/3", 0], ["Ni", "3k", 0.5043, 0.4957, 0.5]], "relaxed_in": "r²SCAN", "before_relaxation": {"source": "a calculated one from the Materials Project", "space_group": "P-6m2", "cell": {"a": 5.074, "c": 4.009}, "sites": [["La", "1a", 0, 0, 0], ["Mn", "1c", "1/3", "2/3", 0], ["Ni", "1e", "2/3", "1/3", 0], ["Ni", "3k", 0.5013, 0.4987, 0.5]]}}, "notes_on_the_results": {"notes": ["The formation energy is relative to double hcp La, antiferromagnetic δ-Mn (lower in r²SCAN than its usual form) and ferromagnetic fcc Ni.", "Another structure of this formula, one built by analogy with a form of LaNi₄Rh, in space group Cmmm, lies 28 meV per atom below the crystal. That structure has a formation energy of −0.254 eV per atom and 14.7 Å³ per atom, and is listed with 6 atoms in its primitive cell. On its own mesh of k-points, that structure's gap is zero in r²SCAN."]}, "run_times": {"relaxation_and_ground_state": ["The learned potential PET-OMat, first guess at the structure, which DFT may not use (6 atoms): 8 s on 4 vCPUs (AMD EPYC).", "r²SCAN single point, 8 runs (spin-polarised): from 11 s (6 atoms, 150 k-points) to 2.1 min (24 atoms, 160 k-points, light settings) on 4 vCPUs, summing to 6.5 min.", "r²SCAN single point (12 atoms, 384 k-points, spin-polarised, light settings): 23 s on 16 vCPUs (AMD EPYC).", "r²SCAN relaxation (6 atoms, 640 k-points, spin-polarised, 5 steps): 12 s on 16 vCPUs (AMD EPYC).", "r²SCAN relaxation (12 atoms, 210 k-points, spin-polarised, 5 steps): 5 s on one H100 GPU.", "r²SCAN single point (6 atoms, 640 k-points, spin-polarised, light settings): 37 s on 4 vCPUs (AMD EPYC 9R45).", "r²SCAN single point with band energies (6 atoms, 1,300 k-points, bands at 213 k-points, spin-polarised): 31 s on 4 vCPUs (AMD EPYC 9R45).", "Together these used 40 vCPU-minutes and 5 s of an H100."]}}